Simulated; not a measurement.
{"formula": "Tl3Sc2UTe6", "space_group": "C2/m", "property": "refractive index and optical absorption", "method": {"name": "r²SCAN+rVV10 by independent particles, moved to HSE06's gap, without excitons, local fields, phonons or spin–orbit coupling", "program": "dft", "known_error": "We have no test on magnets, and in our tests on 54 other crystals with direct gaps over 1.2 eV, it missed the refractive index measured below the gap by 3% on average."}, "notes": ["Spin–orbit coupling, which is left out, splits a partly filled f shell, and may change the gap and this spectrum markedly.", "The onsets share the error of HSE06's gap. We have no test on such magnets, and in our tests on four magnetic dioxides of actinides HSE06 missed the measured gap by 0.3 eV on average.", "The remaining notes are on the crystal's structure and ground state.", "A partly filled 5f shell has several states in r²SCAN, and a calculation can end in one that is up to 0.1 eV per atom above the lowest, with another gap and another ranking of the magnetic orders.", "The ground state's moments on uranium are the spins alone, without the orbital moments that spin–orbit coupling brings. The real moments on uranium, and their order, may be quite different, or they may vanish.", "With moments on an open 5f shell, the gap in r²SCAN+rVV10 was typically one to two thirds of HSE06's in our tests, both without spin–orbit coupling, which may narrow them.", "With spin–orbit coupling a gap in r²SCAN+rVV10 is usually too narrow, so it needn't be nearer the real one than the gap without.", "r²SCAN+rVV10 can choose the wrong magnetic order, or give one to a crystal that really has none."], "caution": "Some of these results are doubtful; see the notes after them.", "structure": {"cell": {"a": 7.5, "b": 12.96, "c": 8.446, "beta": 107.2}, "sites": [["Tl", "2a", 0, 0, 0], ["Tl", "4g", 0, 0.3406, 0], ["Sc", "4h", 0, 0.1677, 0.5], ["U", "2d", 0, 0.5, 0.5], ["Te", "4i", 0.2166, 0, 0.7058], ["Te", "8j", 0.2464, 0.3244, 0.7119]], "relaxed_in": "r²SCAN+rVV10", "starting_structure": "a calculated one from the Alexandria database"}, "values": {"refractive_index_at_long_wavelengths": 3.37, "electronic_permittivity": 11.4, "refractive_index_at_589_nm": 3.76, "refractive_index_at_589_nm_by_polarisation": {"at 8° from a": 3.64, "at 5° from b": 3.65, "nearly perpendicular to the ab plane": 4.0}, "birefringence_at_long_wavelengths": 0.159, "birefringence_at_589_nm": 0.363, "abbe_number": null, "onset_of_direct_absorption_at_1_per_μm_eV": 0.88, "onset_above_band_gap_eV": 0.02, "onset_of_direct_absorption_at_10_per_μm_eV": 1.03, "direct_absorption_at_589_nm_per_μm": 4.8, "efficiency_of_an_ideal_solar_cell_0.5_μm_thick_by_direct_absorption_percent": 27.1}, "ground_state": {"method": "r²SCAN+rVV10", "program": "dft", "energy_above_hull_meV_per_atom": 10, "magnetic_order": "antiferromagnetic"}, "notes_on_the_results": {"notes": ["Every transition is moved up by 0.26 eV, which makes the least direct gap 0.86 eV, as in HSE06. That is also its band gap, to within 0.02 eV.", "The transition across r²SCAN+rVV10's least direct gap is weak: its Kane energy 2|p|²/m is 0.09 eV, as a mean over polarisations. That is summed over the 2 transitions within about 0.03 eV of the lowest. The first transition at that point whose mean Kane energy is 1 eV or more lies 1.53 eV higher.", "Some polarisation reaches 1 per μm at 0.86 eV, and at 1.32 eV all of them do, a spread of 0.46 eV. The first polarisation lies at 37° from a and the last perpendicular to the ab plane, 85° apart.", "Up to 8 eV, the mean ε₂, smoothed by 0.1 eV, has peaks of 4.8 at 1.1 eV, 11 at 2.9 eV and 16 at 4.0 eV.", "Light of 589 nm lies above the direct gap, so the index there is the real part of a complex one, which we haven't tested and which can change fast with the wavelength. The mean index rises by 0.7410 from 656 to 486 nm, for an Abbe number of 3.7, which doesn't count, since the crystal absorbs at or near those wavelengths.", "Sunlight (AM1.5G) offers 52.2 mA/cm² above the band gap of 0.85 eV, of which a film 500 nm thick on a mirror, with no reflection at its front, absorbs 51.6. With only the radiative loss of a perfect absorber with that gap, a film's efficiency would be 27.1%.", "In a magnet one shift for all transitions is crude, and those within an ion's own shell, which colour many such crystals, are missing. Its magnetic order, with its orbitals, has less symmetry than the given structure, and so adds to any difference between polarisations. Domains, or warmth, would average that part out. With Tl and uranium, spin–orbit coupling could lower the edge by anything from almost nothing to about 1.2 eV, and no value from this spectrum is corrected for that. If p, d or f levels of Tl, uranium and Te form a band edge, spin–orbit coupling mixes them, which can brighten a weak or forbidden transition, though not one that parity forbids, and can shrink the spread between polarisations. r²SCAN+rVV10 misplaces the f levels of uranium, so the transitions from or to them are unreliable.", "The remaining notes are on the crystal's structure and ground state.", "The ground state's band edges weren't searched for again with spin–orbit coupling, so its gap with that may be too wide."]}, "run_times": {"this_property": ["HSE06 single point with band energies, 2 runs (24 atoms, 12 k-points, bands at 9 k-points, spin-polarised): 52 to 94 min each on 32 vCPUs (Intel Xeon).", "PBEsol+U single point, 2 runs (24 atoms, 4 k-points, spin-polarised): 34 s to 14 min each on 4 vCPUs (Intel Xeon).", "PBEsol+U search for the lowest filling of the orbitals (24 atoms, 4 k-points, spin-polarised, light settings): 21 min on 4 vCPUs (Intel Xeon).", "r²SCAN+rVV10 single point with independent-particle optics, with its SCF unconverged, 2 runs (24 atoms, 48 k-points, 179 empty bands, spin-polarised): 12 to 22 min each on 16 vCPUs (Intel Xeon).", "r²SCAN+rVV10 single point with independent-particle optics (24 atoms, 48 k-points, 179 empty bands, k·p interpolation between the k-points, spin-polarised): 3.7 h on 32 vCPUs (Intel Xeon).", "r²SCAN+rVV10 single point with independent-particle optics (24 atoms, 48 k-points, 1 k-point for the optics, 83 empty bands, spin-polarised): 35 min on 16 vCPUs (Intel Xeon).", "Together these used 216 vCPU-hours."]}}